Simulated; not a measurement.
{"formula": "La8Ag2Al", "space_group": "C2/m", "property": "electric field gradients and quadrupole couplings", "method": {"name": "r²SCAN", "program": "dft", "known_error": "In our tests on 74 crystals, 83 quadrupole couplings of various elements lay typically 10% from the measured ones, and within 25% four times in five, though small ones can be far off."}, "notes": ["The gradients are for atoms at rest. Vzz is the tensor's principal value of largest size. A coupling is the size of eQVzz/h, for the isotope's tabulated quadrupole moment Q (Stone, IAEA, INDC(NDS)-0833, 2021). A site's number counts its element's sites in the structure's order."], "caution": "Some of these results are doubtful; see the notes after them.", "structure": {"cell": {"a": 16.986, "b": 5.44, "c": 8.89, "beta": 120.67}, "sites": [["La", "4i", 0.0942, 0, 0.4421], ["La", "4i", 0.1817, 0, 0.9721], ["La", "4i", 0.3641, 0, 0.8056], ["La", "4i", 0.4254, 0, 0.2806], ["Ag", "4i", 0.2739, 0, 0.3935], ["Al", "2a", 0, 0, 0]], "relaxed_in": "r²SCAN", "starting_structure": "a calculated one from the Alexandria database"}, "values": {"sites": {"La1": {"Vzz_1e21_V_per_m2": 7.84, "asymmetry": 0.47, "isotope": "139La", "quadrupole_coupling_size_MHz": 39.1, "highest_NQR_line_MHz": 8.18}, "La2": {"Vzz_1e21_V_per_m2": 18.0, "asymmetry": 0.53, "isotope": "139La", "quadrupole_coupling_size_MHz": 89.7, "highest_NQR_line_MHz": 18.7}, "La3": {"Vzz_1e21_V_per_m2": 6.52, "asymmetry": 0.72, "isotope": "139La", "quadrupole_coupling_size_MHz": 32.5, "highest_NQR_line_MHz": 6.58}, "La4": {"Vzz_1e21_V_per_m2": -13.9, "asymmetry": 0.0, "isotope": "139La", "quadrupole_coupling_size_MHz": 69.4, "highest_NQR_line_MHz": 14.9}, "Ag": {"Vzz_1e21_V_per_m2": 2.64, "asymmetry": 0.18}, "Al": {"Vzz_1e21_V_per_m2": -0.97, "asymmetry": 0.43, "Vzz_axis": "at 35° to its shortest bond (to La)", "isotope": "27Al", "quadrupole_coupling_size_MHz": 3.43, "highest_NQR_line_MHz": 0.996}}}, "ground_state": {"method": "r²SCAN", "program": "dft", "energy_above_hull_meV_per_atom": 40, "magnetic_order": "none"}, "notes_on_the_results": {"notes": ["By Löwdin's projections, Al's p orbital along the axis of Vzz holds 0.80 electrons, and the two across it 0.76 each on average. These counts move charge from anions to cations, so they compare only between sites with like neighbours, and to about 0.03 electron. In our tests an imbalance of under 0.2 electron followed the gradient poorly.", "At La1, La2, La3, La4 and Ag, a coarser mesh of k-points may change the gradient by up to a quarter, or by 0.04 × 10²¹ V/m² where it is small."]}, "run_times": {"this_property": ["r²SCAN single point with electric field gradients, 2 runs (11 atoms): 8 s (270 k-points) and 13 s (560 k-points) on 16 vCPUs (AMD EPYC).", "r²SCAN single point (11 atoms, 270 k-points): 22 s on 16 vCPUs (Intel Xeon).", "Together these used 11 vCPU-minutes."]}}